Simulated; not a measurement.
{"formula": "MgMoO4", "space_group": "C2/c", "property": "Seebeck coefficient against doping and temperature", "of": {"carriers": "holes"}, "method": {"name": "Boltzmann equation at a constant relaxation time, on r²SCAN's bands with spin–orbit coupling and without rVV10", "program": "The DFT code and BoltzTraP2 26.3.1", "known_error": "In our only tests with gaps over 1 eV in r²SCAN, on three oxides and TiCoSb, whose gaps reach 2.2 eV, it fell short of all 14 measured coefficients, typically by a third."}, "notes": ["BoltzTraP2 interpolated the bands from 166 k-points that symmetry leaves distinct, and misses further points near the edges by about 1 meV.", "Each mass is that of one parabolic band with as many holes and the same conductivity or Seebeck coefficient.", "While one sign of carrier conducts, the coefficient depends on how the relaxation time changes with energy, and not on its length. The second set of values has scattering in proportion to the density of states, which in doped crystals missed measurements by more, nearly always falling short, and sometimes had the wrong sign.", "Doping only moves the Fermi level in the static crystal's bands, which is crude at 10²¹ per cm³. Phonon drag and polarons are left out, and whether the crystal can be so doped or so heated isn't calculated.", "The remaining notes are on the crystal's structure and ground state.", "In a wide-gap oxide of Ti, V, Nb, Ta, Mo or W, the gap in r²SCAN+rVV10 is typically 0 to 15% below the measured edge of absorption, by our tests."], "caution": "Some of these results are doubtful; see the notes after them.", "values": {"net_doping_per_cm3": [1e+18, 1e+19, 1e+20, 1e+21], "seebeck_coefficient_microvolt_per_K": {"300 K": [617, 419, 221, 54], "600 K": [691, 492, 296, 119], "900 K": [756, 558, 361, 178]}, "seebeck_coefficient_with_scattering_by_density_of_states_microvolt_per_K": {"300 K": [602, 404, 205, 6], "600 K": [652, 454, 254, 54], "900 K": [696, 498, 300, 103]}, "seebeck_coefficient_by_axis_microvolt_per_K": {"best conducting": {"300 K": [617, 419, 221, 53], "600 K": [687, 489, 292, 117], "900 K": [749, 551, 354, 173]}, "second": {"300 K": [617, 419, 221, 53], "600 K": [691, 493, 296, 112], "900 K": [751, 553, 356, 168]}, "third": {"300 K": [989, 796, 597, 282], "600 K": [986, 788, 583, 343], "900 K": [982, 784, 583, 372]}}, "conductivity_over_relaxation_time_1e18_per_ohm_m_s": {"300 K": [0.017, 0.17, 1.7, 13], "600 K": [0.013, 0.13, 1.3, 10], "900 K": [0.0091, 0.091, 0.89, 7.4]}, "conductivity_over_relaxation_time_by_axis_1e18_per_ohm_m_s": {"best conducting": {"300 K": [0.03, 0.3, 3.0, 23], "600 K": [0.023, 0.23, 2.3, 17], "900 K": [0.015, 0.15, 1.5, 12]}, "second": {"300 K": [0.022, 0.21, 2.1, 16], "600 K": [0.017, 0.17, 1.6, 12], "900 K": [0.011, 0.11, 1.1, 8.8]}, "third": {"300 K": [2.3e-05, 0.00023, 0.0029, 0.25], "600 K": [0.00029, 0.0029, 0.031, 0.55], "900 K": [0.00067, 0.0067, 0.069, 0.83]}}, "fermi_level_below_the_valence_band_top_eV": {"300 K": [-0.13, -0.07, -0.01, 0.12], "600 K": [-0.32, -0.2, -0.07, 0.08], "900 K": [-0.53, -0.35, -0.17, 0.03]}, "conductivity_mass_in_electron_masses": {"300 K": [1.6, 1.6, 1.7, 2.2], "600 K": [2.1, 2.1, 2.2, 2.8], "900 K": [3.1, 3.1, 3.2, 3.8]}, "seebeck_mass_in_electron_masses": {"300 K": [2.6, 2.6, 2.5, 1.8], "600 K": [2.3, 2.3, 2.3, 2.2], "900 K": [2.5, 2.5, 2.5, 2.6]}, "highest_power_factor_over_relaxation_time_1e10_W_per_m_K2_s": {"300 K": 8.9, "600 K": 16, "900 K": 23}, "doping_at_that_power_factor_per_cm3": {"300 K": 2e+20, "600 K": 4e+20, "900 K": 1e+21}, "seebeck_coefficient_at_that_power_factor_microvolt_per_K": {"300 K": 172, "600 K": 174, "900 K": 178}, "gap_of_these_bands_eV": 3.37}, "structure": {"cell": {"a": 6.279, "b": 12.014, "c": 4.828, "beta": 130.02}, "sites": [["Mg", "4e", 0, 0.0901, 0.25], ["Mo", "4e", 0, 0.5992, 0.25], ["O", "8f", 0.2171, 0.3175, 0.7317], ["O", "8f", 0.2441, 0.4587, 0.2203]], "relaxed_in": "r²SCAN+rVV10", "starting_structure": "a calculated one from the Alexandria database"}, "ground_state": {"method": "r²SCAN+rVV10", "program": "dft", "energy_above_hull_meV_per_atom": 45, "magnetic_order": "none"}, "notes_on_the_results": {"notes": ["The bands have a gap of 3.37 eV, against a gap of 3.37 eV without spin–orbit coupling.", "Within 0.3 eV of their top, the valence bands have maxima at Γ (one valley), at a point near k = (0.31, 0, 0.06) (2 valleys, 0.15 eV lower), at a point near k = (0.05, 1, −0.44) (2 valleys, 0.28 eV lower) and at a point near k = (0.52, 0, −0.36) (2 valleys, 0.30 eV lower). Here k is in the reciprocal axes of the conventional cell. Valleys with a barrier of under 15 meV between them count as one.", "The values without an axis are for grains of all orientations side by side. In so low a symmetry the axes are the conductivity's principal ones, which are found anew at each doping and temperature. It can conduct under 5% as well along the third as it does at best, so the coefficient there is of little use.", "The highest power factor is sought among the dopings of 10¹⁷ to 10²¹ per cm³ that give the coefficient the carriers' own sign, and leave the Fermi level within 0.5 eV of the gap. At 900 K it is still rising at one of those limits.", "The remaining notes are on the crystal's structure and ground state.", "The crystal lies 45 meV per atom above another structure of this formula, one built by analogy with a form of ZnMoO₄, in space group P2/c.", "Another structure of this formula, a measured one (COD 2300504) in space group C2/m, lies 27 meV per atom below the crystal."]}, "run_times": {"this_property": ["r²SCAN single point, 2 runs (12 atoms): 9 s (60 k-points) and 15 s (252 k-points) on 4 vCPUs (AMD EPYC).", "r²SCAN single point with band energies (12 atoms, 60 k-points, bands at 139 k-points): 10 s on 16 vCPUs (AMD EPYC).", "r²SCAN single point with band energies (12 atoms, 60 k-points, bands at 20 k-points): 9 s on 4 vCPUs (AMD EPYC).", "r²SCAN+SOC single point with band energies, 2 runs (12 atoms, 60 k-points): 17 s (bands at 112 k-points) and 22 s (bands at 86 k-points) on 16 vCPUs (Intel Xeon).", "BoltzTraP2, band interpolation and Boltzmann transport (12 atoms, 12 bands, 166 irreducible k-points): 6 s on 4 vCPUs (Intel Xeon).", "BoltzTraP2, band interpolation and search for valleys (12 atoms, 12 bands, 166 irreducible k-points): 2 s on 4 vCPUs (Intel Xeon).", "Together these used 16 vCPU-minutes."]}}